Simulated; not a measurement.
{"formula": "GaAl3P4", "space_group": "P-43m", "property": "a dopant's or impurity's charge states, levels and formation energy", "of": {"defect": "F on P's site"}, "series": ["Guests on P's site in GaAl3P4 (P-43m)", "F on P's site in different crystals"], "results": {"r²SCAN": {"method": {"name": "r²SCAN supercell at one k-point, searched from several starting structures in PBEsol, corrected for its size, and set against HSE06's band edges, with the energies of the states that are stable or nearly so from a larger supercell of 96 atoms", "program": "VASP 6.6.1 for the supercells and the alignment of the band edges, and our DFT code for the host's permittivities, gap in HSE06 and competing phases, with our own scripts for the search, the relaxations and the size correction", "known_error": "As it's run here, against 16 measured levels of s and p elements on a site (12 in Si or Ge), this method was 0.09 eV off on average, or 7% of the gap (34% at worst), where guessing mid-gap is 31% off. That passed our mark. It gave no value for 2 more. The tests of the method as it's run here weren't blind: the calculation, and our rules for which values count, were refined after results on those cases had been seen, though nothing was fitted to them. Formation energies were checked only for 8 interstitial 3d metals in Si, and were 0.43 eV (16%) from measured ones on average, and mostly too low.", "formation_energies": "They are VASP's, all raised by 0.02 eV, which is our DFT code's difference from it on single points at a charge of 0, each with its own elements. That is because VASP's PAW files here are lighter."}, "values": {"host_band_gap_in_HSE06_eV": 2.31, "stable_charges": [2, 0], "further_charges_may_be_stable": true, "transition_levels": [{"charges": "+2/0", "above_valence_band_eV": 1.08, "below_conduction_band_eV": 1.23}], "formation_energy_with_fermi_level_at_valence_band_top_eV": {"+2": 0.7, "+1": 1.87, "0": 2.85, "-1": 5.22, "-2": 7.52}, "formation_energy_with_fermi_level_in_mid_gap_eV": 2.85, "growth_for_these_energies": {"favours_the_defect": "most", "chemical_potentials_from_elements_at_0_K_eV": {"F": -5.02, "P": -1.05}, "in_equilibrium_with": ["elemental Ga", "solid GaP from the Materials Project", "solid AlP from the Materials Project", "solid AlF₃ from the Materials Project"]}, "capture_of_a_carrier": {"charge_before": 1, "captures": "hole", "zero_phonon_line_eV": 1.16, "relaxation_energy_eV": 0.6, "mean_phonon_energy_meV": 27, "huang_rhys_factor": 22.3, "classical_barrier_to_nonradiative_capture_eV": 0.14, "emission_peak_if_radiative_eV": 0.57, "emission_width_at_300_K_eV": 0.43}}, "bader_charges": {"method": "Bader's partition of r²SCAN's density in our DFT code, on VASP's structures and spins, in units of e. They are usually much smaller than formal charges.", "by_the_cell's_charge": {"+2": {"guest": -0.96, "atom_that_it_replaces": -1.89, "nearest_neighbours": [{"element": "Al", "count": 2, "mean_charge": 2.29, "in_the_perfect_crystal": 2.21}]}, "0": {"guest": -1.0, "atom_that_it_replaces": -1.89, "nearest_neighbours": [{"element": "Al", "count": 2, "mean_charge": 2.28, "in_the_perfect_crystal": 2.21}]}}}, "second_code": {"method": "Our DFT code repeated the stable states in r²SCAN as single points on VASP's structures and spins, with its own PAW files and its own energies of the elements. It then searched each for a lower electronic state, with the spin free and the atoms held. The structures, the band edges, any change in a larger supercell and any hydrogen-like estimate are taken from the first calculation, so those aren't checked.", "levels_above_valence_band": {"(+2/0)": {"VASP_eV": 1.08, "dft_eV": 1.07, "difference_as_percent_of_the_gap": -0.1}}, "formation_energy_from_the_elements_in_mid_gap": {"VASP_eV": -1.14, "dft_eV": -1.12, "difference_as_percent": 1.8}, "search_by_charge": {"+2": "It found no state more than 0.05 eV lower.", "0": "It found no state more than 0.05 eV lower."}}, "g0w0": {"method": "Our DFT code ran G₀W₀ from r²SCAN, without spin–orbit coupling, on the host's own cell, with a k-mesh of 3×3×3, and on the defect's closed shells, with the supercell's 48 sites and one k-point. A closed shell's quasiparticle gives the level with the atoms held, and our own code corrects that for the cell's size, taking its charge as a point. VASP's energy of the relaxation that follows is added where an electron leaves, and subtracted where one arrives. A level that takes several electrons at once is the mean of its steps. These levels weren't converged in the cell's size or checked against measurements, and a d or f level can depend strongly on the functional from which G₀W₀ starts.", "host's_gap_eV": 2.62, "levels": {"(+2/0)": {"r²SCAN's_level_as_percent_of_HSE06's_gap": 47, "G₀W₀'s_level_above_its_valence_band_eV": 1.21, "as_percent_of_its_gap": 46, "steps": [{"from_charge": 2, "to_charge": 1, "G₀W₀'s_level_with_the_atoms_held_eV": 1.73, "r²SCAN's_relaxation_energy_eV": 0.34, "change_in_a_larger_supercell_eV": -0.02}, {"from_charge": 0, "to_charge": 1, "G₀W₀'s_level_with_the_atoms_held_eV": 0.17, "r²SCAN's_relaxation_energy_eV": 0.87, "change_in_a_larger_supercell_eV": 0.01}]}}}}, "HSE06": {"method": {"name": "HSE06 supercell at one k-point, with the atoms relaxed from where r²SCAN left them after a search in PBEsol, and corrected for its size, with r²SCAN's changes of energy in a larger supercell of 96 atoms", "program": "Our DFT code, after the semilocal runs in VASP 6.6.1, with our own scripts for the search, the relaxations and the size correction", "known_error": "As it's run here, against 18 measured levels of s and p elements on a site (13 in Si or Ge), this method was 0.08 eV off on average, or 9% of the gap (36% at worst), and mostly too high, where guessing mid-gap is 32% off. That passed our mark. The tests of the method as it's run here weren't blind: the calculation, and our rules for which values count, were refined after results on those cases had been seen, though nothing was fitted to them."}, "values": {"host_band_gap_eV": 2.31, "stable_charges": [2, 0], "transition_levels": [{"charges": "+2/0", "above_valence_band_eV": 1.08, "below_conduction_band_eV": 1.23}]}}, "DD-RSH-CAM": {"method": {"name": "DD-RSH-CAM supercell at one k-point, with the atoms relaxed from where r²SCAN left them after a search in PBEsol, and corrected for its size, with r²SCAN's changes of energy in a larger supercell of 96 atoms", "program": "Our DFT code, after the semilocal runs in VASP 6.6.1, with our own scripts for the search, the relaxations and the size correction", "known_error": "As it's run here, against 16 measured levels of s and p elements on a site (13 in Si or Ge), this method was 0.10 eV off on average, or 10% of the gap (42% at worst), and mostly too high, where guessing mid-gap is 31% off. That passed our mark. It gave no value for 2 more. The tests of the method as it's run here weren't blind: the calculation, and our rules for which values count, were refined after results on those cases had been seen, though nothing was fitted to them."}, "values": {"host_band_gap_eV": 2.46, "stable_charges": [2, 0, -2], "further_charges_may_be_stable": true, "transition_levels": [{"charges": "+2/0", "above_valence_band_eV": 1.14, "below_conduction_band_eV": 1.32}, {"charges": "0/-2", "above_valence_band_eV": 2.41, "below_conduction_band_eV": 0.05}]}}}, "agreement": "The functionals r²SCAN, HSE06 and DD-RSH-CAM agree that this defect can turn positive (a donor level), but not on whether it can also turn negative (an acceptor level): in r²SCAN and HSE06 it is stable at a charge of +2 and 0; in DD-RSH-CAM at +2, 0 and −2. A level counts here however deep it is, and needn't dope the crystal. Further charges may be stable in r²SCAN and DD-RSH-CAM. The one level that can be compared is (+2/0): r²SCAN, HSE06 and DD-RSH-CAM put it 47%, 47% and 46% of the way up their gaps, and differ by 1% of the gap. These results aren't independent: the hybrids start from r²SCAN's structures and spins, or from each other's, and try no other charge, and r²SCAN takes HSE06's band edges.", "formation_energy_from_the_elements_in_mid_gap": {"about": "The guest comes from its element at 0 K, and any atom that it replaces returns to its own, so no compound limits their chemical potentials. The Fermi level is in the middle of HSE06's gap, and each method has its own lowest charge there. The elements have r²SCAN's structures and magnetic orders in each method, but for weak moments and moves worth under 0.05 eV, and any change that r²SCAN found in a larger supercell is added in each. Unless it's noted otherwise, the r²SCAN and rev-vdW-DF2 values are VASP's, shifted by our DFT code's difference from it on single points in r²SCAN. The HSE06 value comes from the same code and supercells as its levels, with no dispersion forces. The rev-vdW-DF2 value comes from single points in VASP on r²SCAN's structures and spins, at each charge within 0.5 eV of the lowest in r²SCAN. HSE06's and rev-vdW-DF2's formation energies haven't been checked against measurements.", "r²SCAN": {"program": "VASP, shifted towards our DFT code", "charge": 0, "energy_eV": -1.12}, "HSE06": {"program": "our DFT code", "charge": 0, "energy_eV": -0.96, "by_charge_with_fermi_level_at_valence_band_top_eV": {"+2": -3.12, "0": -0.96}}, "rev-vdW-DF2": {"program": "VASP, shifted towards our DFT code", "charge": 0, "energy_eV": -1.38}, "agreement": {"on_the_sign": "they agree", "spread_eV": 0.42, "spread_as_percent_of_the_mean_size": 36}}, "explaining_quantities": {"about": "These are for the first supercell, and the charges that came out stable, except those whose energy is only an estimate. Each functional relaxes from the last one's structure, and stops once it's predicted to gain under 8 meV more (16 in r²SCAN, after its first step), so distances may be a few hundredths of an Å off its own minimum, or still the last one's. One k-point can split bonds that should be equal, by as much as 6% for a soft centre in a narrow gap, and so a splitting of that size doesn't show a real distortion. A guest's move off its site may be false too. Orbitals are Kohn–Sham ones at the supercell's one k-point, which misses the band edges, and count from that functional's own valence-band top with no correction for the cell's charge, so they aren't transition levels. The nearest atoms needn't all be bonded.", "host_band_edges_on_r²SCAN's_structure_with_the_mean_potentials_aligned": {"r²SCAN": {"valence_band_top_eV": 0.0, "conduction_band_bottom_eV": 1.94}, "HSE06": {"valence_band_top_eV": -0.29, "conduction_band_bottom_eV": 2.02}}, "host_static_permittivity_in_r²SCAN_principal_values": [10.0, 10.0, 10.0], "r²SCAN": {"moments_and_shares": "within VASP's atomic spheres", "nearest_atoms_of_the_replaced_atom_Å": {"Al": [2.37, 2.37, 2.37], "Ga": [2.37]}, "by_charge": {"+2": {"no_atom_moved_in_this_functional": true, "nearest_atoms_Å": {"Al": [1.9, 1.92], "P": [3.35, 3.35]}, "guest_off_its_site_Å": 0.82, "largest_move_of_a_host_atom_Å": 0.55, "the_cell's_moment_μB": 0, "highest_filled_orbital": {"eV": -0.61, "percent_on_the_guest": 0}, "lowest_empty_orbital": {"eV": 1.64, "percent_on_the_guest": 3}}, "0": {"nearest_atoms_Å": {"Al": [1.86, 1.86, 3.13], "Ga": [3.05]}, "guest_off_its_site_Å": 1.23, "largest_move_of_a_host_atom_Å": 0.57, "the_cell's_moment_μB": 0, "highest_filled_orbital": {"eV": 0.07, "percent_on_the_guest": 3}, "lowest_empty_orbital": {"eV": 2.22, "percent_on_the_guest": 1}}}}, "HSE06": {"moments_and_shares": "Hirshfeld's and Voronoi's, in our DFT code", "nearest_atoms_of_the_replaced_atom_Å": {"Al": [2.37, 2.37, 2.37], "Ga": [2.37]}, "by_charge": {"+2": {"nearest_atoms_Å": {"Al": [1.9, 1.92], "P": [3.34, 3.35]}, "guest_off_its_site_Å": 0.83, "largest_move_of_a_host_atom_Å": 0.56, "the_cell's_moment_μB": 0, "highest_filled_orbital": {"eV": -0.65, "percent_on_the_guest": 0}, "lowest_empty_orbital": {"eV": 2.08, "percent_on_the_guest": 7}}, "0": {"nearest_atoms_Å": {"Al": [1.86, 1.86, 3.13], "Ga": [3.05]}, "guest_off_its_site_Å": 1.24, "largest_move_of_a_host_atom_Å": 0.59, "the_cell's_moment_μB": 0, "highest_filled_orbital": {"eV": 0.06, "percent_on_the_guest": 4}, "lowest_empty_orbital": {"eV": 2.63, "percent_on_the_guest": 2}}}}, "DD-RSH-CAM": {"moments_and_shares": "Hirshfeld's and Voronoi's, in our DFT code", "nearest_atoms_of_the_replaced_atom_Å": {"Al": [2.37, 2.37, 2.37], "Ga": [2.38]}, "by_charge": {"+2": {"nearest_atoms_Å": {"Al": [1.89, 1.91], "P": [3.33, 3.34]}, "guest_off_its_site_Å": 0.83, "largest_move_of_a_host_atom_Å": 0.55, "the_cell's_moment_μB": 0, "highest_filled_orbital": {"eV": -0.65, "percent_on_the_guest": 0}, "lowest_empty_orbital": {"eV": 2.25, "percent_on_the_guest": 7}}, "0": {"nearest_atoms_Å": {"Al": [1.85, 1.85, 3.13], "Ga": [3.05]}, "guest_off_its_site_Å": 1.23, "largest_move_of_a_host_atom_Å": 0.59, "the_cell's_moment_μB": 0, "highest_filled_orbital": {"eV": 0.07, "percent_on_the_guest": 4}, "lowest_empty_orbital": {"eV": 2.82, "percent_on_the_guest": 2}}, "-2": {"nearest_atoms_Å": {"Al": [1.74, 1.88], "P": [2.97], "Ga": [2.99]}, "guest_off_its_site_Å": 1.36, "largest_move_of_a_host_atom_Å": 0.87, "the_cell's_moment_μB": 0, "highest_filled_orbital": {"eV": 1.48, "percent_on_the_guest": 3}, "lowest_empty_orbital": {"eV": 3.01, "percent_on_the_guest": 1}}}}}, "structure": {"host": {"relaxed_in": "r²SCAN", "relaxed_by": "our DFT code", "cell": {"a": 5.473}, "sites": [["Ga", "1a", 0, 0, 0], ["Al", "3c", 0, 0.5, 0.5], ["P", "4e", 0.2502, 0.2502, 0.2502]], "starting_structure": "an ordered model of a disordered alloy, made by putting other elements into a structure from the Materials Project or the Crystallography Open Database and relaxing it with the learned potential PET-OMat"}, "defect_in_r²SCAN": {"supercell_vectors_Å": [[-5.473, -5.473, 5.473], [-5.473, 5.473, 5.473], [-5.473, 0.0, -10.945]], "the_16_nearest_atoms_from_the_guest_by_charge_Å": {"+2": [["Al", -1.26, 1.26, 0.66], ["Al", 1.28, -1.27, 0.66], ["P", -0.03, -2.73, 1.94], ["P", -2.73, -0.02, 1.94], ["P", 0.03, 2.73, 1.95], ["P", 2.74, 0.03, 1.95], ["Al", 1.71, 1.66, -2.51], ["Ga", -1.66, -1.69, -2.53], ["P", -2.6, 2.6, -0.81], ["P", 2.63, -2.62, -0.79], ["Ga", -1.37, -1.37, 3.33], ["Al", 1.39, 1.38, 3.34], ["P", 2.75, 2.72, -0.75], ["P", -2.75, -2.76, -0.79], ["Al", -1.31, -4.12, 0.52], ["Al", -4.12, -1.32, 0.53]], "0": [["Al", 0.35, 1.27, -1.31], ["Al", 0.36, -1.31, 1.27], ["Ga", -2.72, -1.0, -0.96], ["Al", -2.73, 1.07, 1.09], ["P", 1.59, 0.01, 2.74], ["P", 1.61, 2.75, -0.02], ["P", 1.59, -0.04, -2.78], ["P", 1.58, -2.79, -0.07], ["Al", 2.95, 1.35, 1.35], ["Ga", 2.96, -1.49, -1.5], ["P", -1.24, 2.53, 2.53], ["P", -1.32, -2.57, -2.53], ["P", -1.25, 2.57, -2.57], ["P", -1.16, -2.63, 2.59], ["Al", 0.15, 4.05, 1.33], ["Al", 0.09, -1.39, -4.03]]}}}, "notes": {"on all the methods": ["Charges from +2 to −2 were calculated, in a supercell of 48 atoms whose images lie 9.5 Å apart. There, at one mean-value k-point, away from Γ, VASP relaxed 77 defect structures with PBEsol, and then, with r²SCAN, the best at each charge that the defect held. A relaxation stops, often at its first step in the second functional, once it is predicted to gain under 4 meV more in the first or 8 meV in the second (16 after its first step), and that gain is counted. One that runs out of steps may have up to 50 meV left. The size correction (after Kumagai and Oba) uses a static permittivity of 10.0. Of the structures in PBEsol, 52 began from random distortions, at charges of +2, +1, 0, −1 and −2, and one of these came to no usable end. Where PBEsol left other forms near the best there, the lowest few were relaxed in r²SCAN too. Last, four in PBEsol began from the best structure of a nearby charge. That stage found no clearly lower state that is counted. Since the first supercell's size can decide between close structures, one more of them, at a charge of 0, was relaxed in r²SCAN in a larger one too. No clearly lower state came of that.", "Only the nearest neighbours are listed, so longer bonds may be left out.", "Every value leaves out spin–orbit coupling, which in r²SCAN narrows the host's gap by 0.02 eV (1%).", "The host was relaxed with its symmetry kept. On a coarser k-mesh that both codes took, VASP's gap with the supercell's PAW files differs from our DFT code's in HSE06 by +0.003 eV (+0.1%), and in DD-RSH-CAM by +0.009 eV (+0.4%).", "DD-RSH-CAM's share of exact exchange comes from the electronic permittivity in r²SCAN, and wasn't made self-consistent. Fitted to the screening in the random-phase approximation on r²SCAN's bands, its inverse range is 1.24 Å⁻¹.", "The search can still miss a lower structure. In 91 settled defects of a random sample, twelve further random starting structures at each charge that they held lowered the least energy at some Fermi level by over 0.1 eV in 11, in r²SCAN's first supercell. The median of those falls was 0.4 eV (17% of the gap), and the largest 1.9 eV. Counting unstable charges too, 27 of 424 states fell by over 0.1 eV. This record's values include no such further random structures.", "To scale any error here, 0.1 eV is 4.3% of this crystal's gap in HSE06. The tests and other runs of ours that the methods' notes cite mostly used earlier builds of the programs."], "on r²SCAN": ["Aligned by the mean electrostatic potential, HSE06's valence-band top lies 0.29 eV below r²SCAN's, and its conduction-band bottom 0.08 eV above r²SCAN's, whose gap is 1.94 eV with the supercell's settings. Unless it is said below, a deep level stays put while those edges move, so its depth changes by that edge's shift.", "With r²SCAN, VASP also relaxed the states that are stable or nearly so in a larger supercell, of 96 atoms whose images lie 13.4 Å apart, and corrected them likewise. That changed their energies by +0.04 eV at +2, +0.02 eV at +1, +0.02 eV at 0, −0.07 eV at −1 and −0.21 eV at −2. The results include those changes, while the structures and the relaxation that follows a capture are the first cell's. Any other charge takes the change of the nearest one that was repeated. Counting from the valence-band top, the first cell alone gave (+2/0) at 1.08 eV.", "The level (+2/0) takes more than one electron at once, but there the charge +1 lies 0.09 eV higher, so near that a negative U isn't shown. No negative state was found to be stable in the gap (though the crossing (0/−2) lies only 0.03 eV inside the conduction band).", "At a charge of +2, it has 2 Al at 1.91 Å, where P had 1 Ga at 2.37 Å and 3 Al at 2.37 Å (of which 1 Ga is now 3.46 Å away and 1 Al is now 3.46 Å away), and lies 0.8 Å off the site. At a charge of 0, it has 2 Al at 1.86 Å, where P had 1 Ga at 2.37 Å and 3 Al at 2.37 Å (of which 1 Ga is now 3.05 Å away and 1 Al is now 3.13 Å away), and lies 1.2 Å off the site.", "At a charge of −2 it or the atoms near it can rearrange, but the best such structure that was found misses being stable by 0.05 eV where it comes nearest: it has 2 Al at 1.76 to 1.89 Å, where P had 1 Ga at 2.37 Å and 3 Al at 2.37 Å (of which 1 Ga is now 2.97 Å away and 1 Al is now 3.15 Å away), and lies 1.4 Å off the site, and one Al atom has moved 0.8 Å towards the defect's site.", "These energies put the crystal 3 meV per atom above its competing phases of other formulas, which is within the functional's error, so it is taken as level with them, which narrows the chemical potentials' range or fixes them.", "At a charge of +1 the defect can capture a hole from the valence-band top, which frees 1.16 eV. The atoms then move, by 3.8 amu^½ Å in mass-weighted distance, and give 0.60 eV to phonons, so the emission peaks at 0.57 eV. Of that relaxation, 0.06 eV is the correction for the cell's size, mostly for the ions' polarisation beyond it. The motion and its forces are only those within the cell. By the forces that set off that motion, the phonons' mean energy is 27 meV, and so the Huang–Rhys factor is 22. That makes the band 0.30 eV wide at half its height in the cold, and 0.43 eV at 300 K. The two states' parabolas cross 0.14 eV up, which is the classical barrier to capture without light. Any error in HSE06's gap passes into these energies. This capture is at the level (+2/+1), 1.16 eV above the valence-band top and 1.14 eV below the conduction-band bottom. That isn't among the levels above, since the state at a charge of +1 misses being stable by 0.09 eV where it comes nearest. In that state, with one unpaired electron and 55% of the atoms' spin on one Ga and one Al, it has 2 Al at 1.89 Å, where P had 1 Ga at 2.37 Å and 3 Al at 2.37 Å (of which 1 Ga is now 3.21 Å away and 1 Al is now 3.20 Å away), and lies 0.9 Å off the site. Stiff modes rule the phonons' mean energy, so the Huang–Rhys factor is a lower bound. In our tests of an earlier version of this method in GaN, emission peaks were 0.15 to 0.9 eV too low, or 4 to 26% of its gap.", "F₂ is taken as no richer than at 1000 K and 1 bar, and all else is at 0 K.", "The chemical potentials rest on energies at 0 K in r²SCAN, by our DFT code, of the elements, the host and any competing phases, each relaxed within its symmetry and searched for lower magnetic states in small cells. Those phases were picked from lists of known and predicted crystals by earlier calculations and learned potentials' estimates, so one may have been missed. Unmeasured cells that seem to be only the host with a little of the guest weren't counted."], "on HSE06": ["Our DFT code then relaxed the perfect cell and five of the defect's structures in HSE06, on the same lattice. The perfect cell's atoms hardly moved. The valence-band top and the gap of 2.31 eV are HSE06's by our DFT code for the crystal's own cell, whose atoms were relaxed likewise, but on a k-mesh and with its symmetry kept. That hardly changed the gap.", "At each structure's end our DFT code searched for a lower electronic state, with the net spin free. The atoms were held in that search, so it can miss a state that is lower only once they have moved. For the states that count it found none more than 0.03 eV lower.", "With r²SCAN, VASP also relaxed the states that are stable or nearly so in a larger supercell, of 96 atoms whose images lie 13.4 Å apart, and corrected them likewise. That changed their energies by +0.04 eV at +2, +0.02 eV at +1, +0.02 eV at 0, −0.07 eV at −1 and −0.21 eV at −2. HSE06 wasn't run in that cell, and its energies at those charges are given the same changes. Any other charge takes the change of the nearest one that was repeated.", "As the Fermi level rises through the gap, the defect's charge goes from +2 to 0. (+2/0) lies 1.08 eV above the valence-band top and 1.23 eV below the conduction-band bottom. It takes more than one electron at once (negative U), and there the charge +1 lies 0.15 eV higher. No negative state was found to be stable in the gap (though the crossing (0/−2) lies only 0.01 eV inside the conduction band).", "Counting from the valence-band top, the study from r²SCAN's energies, in the same gap, has (+2/0) at 1.08 eV.", "At a charge of +2, it has 2 Al at 1.91 Å, where P had 1 Ga at 2.37 Å and 3 Al at 2.37 Å (of which 1 Ga is now 3.47 Å away and 1 Al is now 3.47 Å away), and lies 0.8 Å off the site. At a charge of 0, it has 2 Al at 1.86 Å, where P had 1 Ga at 2.37 Å and 3 Al at 2.37 Å (of which 1 Ga is now 3.05 Å away and 1 Al is now 3.13 Å away), and lies 1.2 Å off the site.", "At a charge of −2 it can rearrange, but the best such structure that was found misses being stable by 0.02 eV where it comes nearest: it has 2 Al at 1.75 to 1.89 Å, where P had 1 Ga at 2.37 Å and 3 Al at 2.37 Å (of which 1 Ga is now 2.99 Å away and 1 Al is now 3.16 Å away), and lies 1.4 Å off the site, and one Al atom has moved 0.9 Å towards the defect's site.", "The defect's own relaxation in HSE06 gained 0.00 eV at +2, 0.01 eV at +1, 0.01 eV at 0, 0.01 eV at −1 and 0.02 eV at −2.", "The following capture's numbers are only for information, and aren't settled, since one of its two states isn't counted as stable. At a charge of +1 the defect can capture a hole from the valence-band top, which frees 1.23 eV. The atoms then move, by 3.9 amu^½ Å in mass-weighted distance, and give 0.63 eV to phonons, so the emission peaks at 0.60 eV. Of that relaxation, 0.06 eV is the correction for the cell's size, mostly for the ions' polarisation beyond it. The motion and its forces are only those within the cell. By the forces that set off that motion, the phonons' mean energy is 27 meV, and so the Huang–Rhys factor is 23. That makes the band 0.31 eV wide at half its height in the cold, and 0.44 eV at 300 K. The two states' parabolas cross 0.14 eV up, which is the classical barrier to capture without light. Any error in HSE06's gap passes into these energies. This capture is at the level (+2/+1), 1.23 eV above the valence-band top and 1.08 eV below the conduction-band bottom. That isn't among the levels above, since the state at a charge of +1 misses being stable by 0.15 eV where it comes nearest. In that state, with one unpaired electron and 47% of the atoms' spin on one Ga and one Al, it has 2 Al at 1.89 Å, where P had 1 Ga at 2.37 Å and 3 Al at 2.37 Å (of which 1 Ga is now 3.24 Å away and 1 Al is now 3.23 Å away), and lies 1.0 Å off the site."], "on DD-RSH-CAM": ["Our DFT code then relaxed the perfect cell and five of the defect's structures in DD-RSH-CAM, on the same lattice. The perfect cell's atoms moved by up to 0.01 Å, which gained 0.01 eV, and the defect's structures were given the same moves beforehand. The valence-band top and the gap of 2.46 eV are DD-RSH-CAM's by our DFT code for the crystal's own cell, whose atoms were relaxed likewise, but on a k-mesh and with its symmetry kept. That widened the gap by 0.01 eV. DD-RSH-CAM's share of exact exchange falls from 100% at short range to 13% at long range, which is the inverse of the crystal's electronic permittivity, and is half way between at 0.4 Å.", "At each structure's end our DFT code searched for a lower electronic state, with the net spin free. The atoms were held in that search, so it can miss a state that is lower only once they have moved. For the states that count it found none more than 0.03 eV lower.", "With r²SCAN, VASP also relaxed the states that are stable or nearly so in a larger supercell, of 96 atoms whose images lie 13.4 Å apart, and corrected them likewise. That changed their energies by +0.04 eV at +2, +0.02 eV at +1, +0.02 eV at 0, −0.07 eV at −1 and −0.21 eV at −2. DD-RSH-CAM wasn't run in that cell, and its energies at those charges are given the same changes. Any other charge takes the change of the nearest one that was repeated.", "As the Fermi level rises through the gap, the defect's charge goes from +2 to 0, then −2. (+2/0) lies 1.14 eV above the valence-band top and 1.32 eV below the conduction-band bottom. It takes more than one electron at once (negative U), and there the charge +1 lies 0.13 eV higher. (0/−2) lies 2.41 eV above the valence-band top and 0.05 eV below the conduction-band bottom. It takes more than one electron at once, but there the charge −1 lies 0.09 eV higher, so near that a negative U isn't shown.", "Counting from the valence-band top, the study from r²SCAN's energies, in HSE06's gap of 2.3 eV, has (+2/0) at 1.08 eV. That puts (+2/0) 1.23 eV below HSE06's conduction-band bottom.", "At a charge of +2, it has 2 Al at 1.90 Å, where P had 3 Al at 2.37 Å and 1 Ga at 2.38 Å (of which 1 Ga is now 3.47 Å away and 1 Al is now 3.47 Å away), and lies 0.8 Å off the site. At a charge of 0, it has 2 Al at 1.85 Å, where P had 3 Al at 2.37 Å and 1 Ga at 2.38 Å (of which 1 Ga is now 3.05 Å away and 1 Al is now 3.13 Å away), and lies 1.2 Å off the site. At a charge of −2, it has 2 Al at 1.74 to 1.88 Å, where P had 3 Al at 2.37 Å and 1 Ga at 2.38 Å (of which 1 Ga is now 2.99 Å away and 1 Al is now 3.15 Å away), and lies 1.4 Å off the site, and one Al atom has moved 0.9 Å towards the defect's site.", "The defect's own relaxation in DD-RSH-CAM gained 0.01 eV at +2, 0.03 eV at +1, 0.02 eV at 0, 0.03 eV at −1 and 0.04 eV at −2.", "The following capture's numbers are only for information, and aren't settled, since one of its two states isn't counted as stable. At a charge of +1 the defect can capture a hole from the valence-band top, which frees 1.27 eV. The atoms then move, by 4.0 amu^½ Å in mass-weighted distance, and give 0.62 eV to phonons, so the emission peaks at 0.65 eV. Of that relaxation, 0.06 eV is the correction for the cell's size, mostly for the ions' polarisation beyond it. The motion and its forces are only those within the cell. By the forces that set off that motion, the phonons' mean energy is 27 meV, and so the Huang–Rhys factor is 23. That makes the band 0.30 eV wide at half its height in the cold, and 0.44 eV at 300 K. The two states' parabolas cross 0.17 eV up, which is the classical barrier to capture without light. Any error in DD-RSH-CAM's gap passes into these energies. This capture is at the level (+2/+1), 1.27 eV above the valence-band top and 1.19 eV below the conduction-band bottom. That isn't among the levels above, since the state at a charge of +1 misses being stable by 0.13 eV where it comes nearest. In that state, with one unpaired electron and 47% of the atoms' spin on one Ga and one Al, it has 2 Al at 1.85 Å, where P had 3 Al at 2.37 Å and 1 Ga at 2.38 Å (of which 1 Ga is now 3.27 Å away and 1 Al is now 3.28 Å away), and lies 1.0 Å off the site.", "That near the conduction-band bottom, and at so high a charge, (0/−2) may not lie in the gap at all, given the error of the correction for the cell's size."]}, "run_times": ["HSE06 single point, with a search for lower states, in our DFT code, 2 runs (48 atoms): 130 to 150 s each on 8 vCPUs (AMD EPYC, Intel Xeon).", "HSE06 relaxation, with a search for lower states, in our DFT code, 7 runs (48 atoms): 203 to 857 s each on 8 vCPUs (AMD EPYC, Intel Xeon).", "HSE06 band edges of the host in our DFT code, 2 runs (8 atoms): 11 to 13 s each on 16 vCPUs (AMD EPYC, Intel Xeon).", "HSE06 relaxation of the host's own cell in our DFT code (8 atoms): 13 s on 8 vCPUs (AMD EPYC).", "DD-RSH-CAM single point, with a search for lower states, in our DFT code, 2 runs (48 atoms): 110 to 390 s each on 8 vCPUs (Intel Xeon).", "DD-RSH-CAM relaxation, with a search for lower states, in our DFT code, 7 runs (48 atoms): 116 to 1,029 s each on 8 vCPUs (AMD EPYC, Intel Xeon).", "DD-RSH-CAM band edges of the host in our DFT code, 2 runs (8 atoms): 14 to 20 s each on 16 vCPUs (AMD EPYC, Intel Xeon).", "DD-RSH-CAM relaxation of the host's own cell in our DFT code (8 atoms): 17 s on 8 vCPUs (AMD EPYC).", "HSE06 single point of a reference in our DFT code, 2 runs (2 to 4 atoms): 5 to 20 s each on 8 vCPUs (AMD EPYC).", "r²SCAN single point, with a search for lower states, in our DFT code, 3 runs (48 atoms): 42 to 48 s each on 8 vCPUs (AMD EPYC, Intel Xeon).", "r²SCAN single point of a reference in our DFT code, 2 runs (2 to 4 atoms): 5 to 7 s each on 8 vCPUs (AMD EPYC, Intel Xeon).", "G₀W₀ of the host in our DFT code (8 atoms): 9 s on 16 vCPUs (AMD EPYC).", "G₀W₀ of a doped supercell in our DFT code, 2 runs (48 atoms): 34 to 117 s each on 16 vCPUs (AMD EPYC, Intel Xeon)."]}